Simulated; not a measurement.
{"what": "The least recoil energy that knocks TiF₂ off a surface, as in sputtering and in the ion step of plasma atomic layer etching", "surface": "bare TiN(100), then modified (N replaced by 3 F: 1 in the cell, or 1.4 per nm²)", "kick": "It's given to the group TiF₂, led by its Ti, with ligands that it shared with its neighbours, along the outward normal. All its atoms get the same velocity, whereas a real collision usually hits one. Of a recoil of the Ti alone, only 56% would be the motion of the group as a whole, so its threshold could be quite different.", "series": "Other records change the material, its ending, the modifier, its coverage, the kicked atoms or the angle.", "method": "Born–Oppenheimer molecular dynamics in plane-wave PAW DFT, with r²SCAN in VASP, a cutoff of 400 eV and no dipole correction. It has a shifted 2×2 mesh, Gaussian smearing of 0.2 eV, whose free energy it follows, and the PAW files F, N and Ti_pv.", "search": "The kicked atoms are given one common velocity, and the rest start still, at 0 K. Velocity Verlet moves them on VASP's forces, with no thermostat and a time step that keeps each move under about 0.1 Å. As bonds stretch, the electrons are solved again from spin-polarised starts, and a lower state is taken. A trial near the threshold then goes back to about where that state became the lower. The energy that it still gains is added to the outward motion of the kicked atoms and their ligands. A trial ends once the leading atom has turned back, or has come clear, with whatever it carries, by 2.5 Å more than the covalent radii's sum and at least 4 Å, or by 0.8 Å less once it's over the whole slab and pulled by under 0.2 eV/Å. One that does neither in 1.6 ps or 700 steps, or that nears the slab's next image, counts as not leaving. One that is clear counts as leaving if it has energy to spare. That is its kinetic energy along the normal, less the binding that remains and the numerical drift of the total energy, of which a hot molecule, or one with atoms that weren't kicked, is charged only its rise's share. The binding comes from the slab and the fragment calculated apart, each neutral and as it stands. Kicks are tried until one that takes it off and one that doesn't lie within 6%. That assumes that a stronger kick never does less, which can fail where the atom runs into others or can take them with it. Where that seemed likely, a weaker kick was tried too.", "limits": "This is one site and one direction, and counts only the first flight. What leaves is taken to be neutral, and the electrons stay in their lowest state that was found. Their total spin is free to change, which a real flight may be too quick for, and would then cost more. There are no vibrations, which would spread the threshold, and no spin–orbit coupling, which would lower it for a heavy open-shell atom. It isn't the ion energy at which sputtering begins, since an ion passes on only part of its energy, and that has to be turned outwards.", "check_against_measurements": "Three thresholds in r²SCAN were checked against electron-beam damage. A threshold's largest part is the energy to free an atom, which was checked by 24 elements' cohesive energies, without zero-point or spin–orbit terms. In r²SCAN those are a mean of 0.36 eV (6%) off, and the differences between elements 0.51 eV (25%), of which 94% have the right sign. The three thresholds meet the marks that were set beforehand, and those differences miss theirs, of 20%. Neither check has a surface of this sort, so it's unchecked.", "slab": "Ti₃₂F₃N₃₁, over 71 Å². The slab was cut from the bulk crystal, with 4 atomic layers. The lowest 2 are held at the bulk's places. The modified layer is the lowest, in r²SCAN+rVV10 in our DFT code, of those that learned potentials proposed after 5,256 trial structures. A plasma leaves a layer that is less ordered, and often thicker. Its lattice is r²SCAN+rVV10's, from our DFT code. Its free atoms were relaxed in r²SCAN in VASP, to a largest force of 0.04 eV/Å.", "threshold_in_r²SCAN": {"eV": 8.92, "between_eV": [8.681, 9.158], "found": "as the middle of those two kicks, to within 2.7%", "the_Ti_leaves_just_above_it_as": "TiF₂", "ratio_to_the_frozen_removal_energy": 0.98, "note": "After a kick of 8.681 eV, TiF₂ turns back, with any bonds to the slab stretched far or broken. It then still has 1.0 eV of sideways motion, and wasn't followed further, so it might bounce off, and a kick under this threshold remove it in the end."}, "the_kicked_atoms": {"about": "In r²SCAN, before the kick. Bonds are judged by distance, up to 1.25 times the covalent radii's sum, but none is counted between a compound's cations, and only one for an H on a non-metal. Bader's charges scatter by about 0.1 e between like atoms.", "kicked_mass_Da": 85.9, "depth_of_the_Ti_under_the_highest_atom_Å": 1.79, "bonds_to_the_rest_Å": {"Ti–N": [1.93, 2.13, 2.13, 2.24], "F–Ti": [2.25, 2.3, 2.3, 2.3]}, "bonds_within_the_group_Å": {"Ti–F": [1.83, 2.3]}, "Bader_charges_e": {"the_kicked_Ti": 1.96, "the_whole_group": 0.41, "mean_of_the_atoms_that_hold_it": {"N": -1.71, "Ti": 1.8}}}, "frozen_removal_energy": {"about": "The energy to take the kicked atoms far away with every atom frozen, theirs and the slab's, as single points on the r²SCAN structure. The slab and the free atoms are each neutral, and each the lowest that a few starting spins led to. The other methods start from r²SCAN's electronic states, and only rVV10 has long-range dispersion. Nothing relaxes, so it's more than a desorption energy.", "eV": {"r²SCAN": 9.13, "r²SCAN+rVV10": 9.56, "PBEsol": 9.7, "RPBE": 7.5}, "the_methods": "agree that it costs energy", "spread_eV": 2.2, "spread_%_of_r²SCAN's": 24.1, "moments_in_r²SCAN_μB": {"free TiF₂": 2, "the slab that is left": 0.0}}, "trials_in_r²SCAN": [{"kick_eV": 8.681, "outcome": "the Ti turned back, while still moving fast sideways", "after_fs": 622, "steps_calculated": 231, "highest_rise_of_the_group's_centre_Å": 5.28, "drift_of_the_total_energy_%_of_the_kick": -0.2}, {"kick_eV": 9.158, "outcome": "TiF₂ leaves", "after_fs": 236, "steps_calculated": 97, "highest_rise_of_the_group's_centre_Å": 4.87, "kinetic_energy_along_the_normal_eV": 0.71, "binding_that_remains_eV": 0.2, "spare_eV": 0.5, "gained_by_changes_of_spin_state_eV": 0.01, "drift_of_the_total_energy_%_of_the_kick": 0.3}, {"kick_eV": 13.08, "outcome": "TiF₂ leaves", "after_fs": 108, "steps_calculated": 57, "highest_rise_of_the_group's_centre_Å": 4.17, "kinetic_energy_along_the_normal_eV": 4.45, "binding_that_remains_eV": 0.25, "spare_eV": 4.16, "gained_by_changes_of_spin_state_eV": 0.02, "drift_of_the_total_energy_%_of_the_kick": 0.4}], "the_slowest_flight_that_left": {"about": "In r²SCAN, after the kick of 9.158 eV. The rise, the kinetic energy and the pull are along the normal, for the centre of mass of the kicked atoms with any ligands that hung on them, less any that have broken away. Their moment is that within the PAW spheres, which hold only part of it.", "columns": ["fs", "rise_Å", "kinetic_energy_eV", "the_cell's_potential_energy_eV", "pull_back_eV_per_Å", "moment_μB"], "rows": [[13.09, 0.58, 7.99, 1.11, 3.48, 0.0], [23.87, 1.01, 6.32, 2.41, 4.36, 0.7], [40.28, 1.56, 3.94, 4.03, 4.0, 1.0], [59.06, 2.06, 2.52, 5.38, 1.73, 1.28], [81.52, 2.55, 1.79, 6.38, 1.41, 1.43], [106.78, 3.01, 1.29, 6.59, 0.7, 1.4], [137.66, 3.51, 1.06, 6.91, 0.4, 1.43], [171.34, 4.01, 0.89, 6.88, 0.26, 1.37], [207.83, 4.51, 0.77, 6.75, 0.22, 1.44]], "hardest_pull_eV_per_Å": 4.4, "at_a_rise_of_Å": 1.18, "as_TiF₂_comes_clear": {"angle_from_the_normal_deg": 44, "kinetic_energy_of_its_sideways_motion_eV": 0.66, "kinetic_energy_of_its_rotation_and_vibration_eV": 0.24, "kinetic_energy_of_the_slab_eV": 0.83, "largest_move_of_an_atom_of_the_slab_Å": 0.25}}, "tests_of_the_method": {"The frozen removal energy in r²SCAN on a shifted 4×4 mesh": {"eV": 9.29, "difference_eV": 0.16, "difference_%": 1.8}}, "structure": {"about": "In Å, with atoms counted from 0.", "cell": [[8.449, 0.0, 0.0], [0.0, 8.449, 0.0], [0.0, 0.0, 22.3]], "symbols": ["Ti", "Ti", "Ti", "Ti", "Ti", "Ti", "Ti", "Ti", "N", "N", "N", "N", "N", "N", "N", "N", "Ti", "Ti", "Ti", "Ti", "Ti", "Ti", "Ti", "Ti", "N", "N", "N", "N", "N", "N", "N", "N", "Ti", "Ti", "Ti", "Ti", "Ti", "Ti", "Ti", "Ti", "N", "N", "N", "N", "N", "N", "N", "N", "Ti", "Ti", "Ti", "Ti", "Ti", "Ti", "Ti", "Ti", "N", "N", "N", "N", "N", "N", "N", "F", "F", "F"], "positions": [[2.112, 4.224, 2.0], [4.224, 6.336, 2.0], [2.112, 0.0, 2.0], [4.224, 2.112, 2.0], [6.336, 4.224, 2.0], [0.0, 6.336, 2.0], [6.336, 0.0, 2.0], [0.0, 2.112, 2.0], [4.224, 4.224, 2.0], [6.336, 6.336, 2.0], [4.224, 0.0, 2.0], [6.336, 2.112, 2.0], [0.0, 4.224, 2.0], [2.112, 6.336, 2.0], [0.0, 0.0, 2.0], [2.112, 2.112, 2.0], [4.224, 4.224, 4.112], [6.336, 6.336, 4.112], [4.224, 0.0, 4.112], [6.336, 2.112, 4.112], [0.0, 4.224, 4.112], [2.112, 6.336, 4.112], [0.0, 0.0, 4.112], [2.112, 2.112, 4.112], [6.336, 4.224, 4.112], [0.0, 6.336, 4.112], [6.336, 0.0, 4.112], [0.0, 2.112, 4.112], [2.112, 4.224, 4.112], [4.224, 6.336, 4.112], [2.112, 0.0, 4.112], [4.224, 2.112, 4.112], [6.388, 4.246, 6.275], [0.0, 6.337, 6.084], [6.388, -0.022, 6.275], [0.0, 2.112, 6.284], [2.061, 4.246, 6.275], [4.224, 6.337, 6.34], [2.061, -0.022, 6.275], [4.224, 2.112, 6.254], [0.0, 4.245, 6.328], [2.091, 6.337, 6.286], [0.0, -0.02, 6.328], [2.12, 2.112, 6.253], [4.224, 4.215, 6.262], [6.358, 6.337, 6.287], [4.224, 0.01, 6.262], [6.329, 2.112, 6.253], [0.0, 4.045, 8.563], [2.298, 6.337, 8.314], [0.0, 0.179, 8.563], [2.138, 2.112, 8.279], [4.224, 4.195, 8.273], [6.151, 6.337, 8.314], [4.224, 0.029, 8.273], [6.311, 2.112, 8.279], [2.111, 4.242, 8.4], [4.224, 6.337, 8.522], [2.111, -0.018, 8.4], [4.224, 2.112, 8.416], [6.338, 4.242, 8.399], [6.338, -0.018, 8.399], [0.0, 2.112, 8.487], [-0.002, -0.236, 10.349], [0.0, 6.337, 8.338], [-0.002, 4.461, 10.349]], "held_atoms": [0, 1, 2, 3, 4, 5, 6, 7, 8, 9, 10, 11, 12, 13, 14, 15, 16, 17, 18, 19, 20, 21, 22, 23, 24, 25, 26, 27, 28, 29, 30, 31], "kicked_atoms": [48, 65, 64], "direction_of_the_kick": [0, 0, 1], "moves_of_over_0.2_Å_by_the_end_of_the_trial_at_9.158_eV": {"Ti 48": [0.01, -1.65, 4.94], "F 63": [0.0, 0.22, 0.12], "F 64": [0.0, -2.19, 4.81], "F 65": [0.0, -2.73, 4.75]}}, "run_times": ["r²SCAN relaxation in VASP (66 atoms): 1,755 s on 32 vCPUs (Intel Xeon).", "single point in VASP (r²SCAN), 6 runs (63 to 66 atoms): 305 to 985 s each on 32 vCPUs (AMD EPYC, Intel Xeon).", "single points of a free atom or molecule in VASP, in several spin states (r²SCAN), 3 runs (3 atoms): 238 to 426 s each on 16 vCPUs (Intel Xeon).", "a leg of a r²SCAN trajectory in VASP, 13 runs (66 atoms): 2,917 to 5,784 s each on 32 vCPUs (AMD EPYC, Intel Xeon).", "single points in VASP (r²SCAN, r²SCAN+rVV10, PBEsol, RPBE), 2 runs (63 to 66 atoms): 258 to 388 s each on 32 vCPUs (AMD EPYC, Intel Xeon).", "single points of a free atom or molecule in VASP, in several spin states (r²SCAN, r²SCAN+rVV10, PBEsol, RPBE) (3 atoms): 376 s on 16 vCPUs (Intel Xeon).", "r²SCAN single point in VASP, with Bader's charges by critic2 (66 atoms): 209 s on 32 vCPUs (Intel Xeon)."]}